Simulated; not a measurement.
{"series": "F at the O vacancy of amorphous HfO₂ in a stack of amorphous HfO₂ on monolayer MoS₂, by its depth at interface 1, monolayer MoS₂ under amorphous HfO₂", "what_changes": "its depth, and with it the local bonds and strain, which differ from site to site", "about": "These values are gathered from the members' own records, and the series may have further members that aren't given here. A pair of members is compared in the methods that have both. The methods disagree on it if two put it in opposite orders, each by more than any stated margin, and it's otherwise too close to tell if one is within that margin. Signs are counted likewise. A percentage is null where the mean size is within the margin. Agreement between methods doesn't show that they're right.", "quantities": [{"quantity": "the binding energy against the free atoms or radicals, in eV, with the Fermi level at mid-gap in monolayer MoS₂", "methods_and_checks": ["Plane-wave PAW DFT, with waves that fade out about a cutoff of 510 eV and end at 561, the one k-point (¼, ¼, ¼) and 0.01 eV of Gaussian smearing. The meta-GGA r²SCAN and the screened hybrid HSE06 each relaxed all the atoms, at a fixed lattice. In this stack r²SCAN has rVV10 and HSE06 has D3(BJ), and the others have no dispersion. In the model that corrects for periodic images, the sheet has its bulk crystal's permittivities over one layer's spacing, and a further 0.6 Å of vacuum, with smoothed edges, parts it from the insulator on each side. That width was fitted to the far atoms' potentials in 58 charged states of such stacks with glasses, and in five with h-BN. The learned potential PET-MAD proposed the forms. Each defect is in its lowest held charge, and a group such as OH is whole unless a note says otherwise. A layer's band edges are calculated apart, in the same functional on a k-mesh, and lined up by the potential at its inner atoms. They are the bulk material's, and lack a thin layer's confinement, though a monolayer's are those of the lone sheet. A crystal's have r²SCAN's shift from spin–orbit coupling, which nothing else has, and a glass's lie in the tails of its bands. Against 10 measured activation energies of H₂'s reaction with dangling bonds and of the H's loss, with zero-point terms, HSE06 was 0.35 eV off on average (16% of their size). That missed our marks, but beat predicting no change between like cases. The others' mean misses were: HISS 0.36 eV (17%), r²SCAN 0.39 eV (18%). At the Si and Ge of a channel, its barriers counted from H₂ in the gas were on average 0.33 eV too low (21%), and its energies to free an H atom 0.48 eV too high (18%). Some of the measured barriers count from H₂ dissolved in the oxide, which could move that first error by 0.1 eV (6%) either way. Those are all in Si, SiGe, SiC or SiO₂, and no other material's, passivant's or step's energy was checked. r²SCAN's anharmonic X–H stretches were on average 2.6% from 12 measured ones, some of them on free surfaces. That failed our check, as it did no better between like cases than predicting no change. Against 10 measured levels of dangling bonds at Si and SiC under SiO₂, HSE06 was 0.58 eV off on average (28% of the gap). That failed our check, as it did no better between like cases than predicting no change. On Si its +1/0 levels were on average 0.31 eV too low (28%), and its 0/−1 levels 0.13 eV too high (12%). On SiC those of a C adatom over a second-layer C, which may not be the measured centre, were 2.01 eV too high (62%). Against 46 measured levels of main-group defects in bulk crystals, placed in the middle of such stacks' channels, HSE06 gave a value for 43, and was 0.13 eV off on average (7% of the gap). That missed our marks, but beat predicting no change between like cases. Against 24 measured levels of transition metals placed likewise, HSE06 was 0.18 eV off on average (13% of the gap). That passed our check. Against 9 measured levels in insulators, which are less surely assigned, HSE06 gave a value for 7, and was 0.54 eV off on average (8% of the insulator's calculated gap), mostly too low. That missed our marks, but beat predicting no change between like cases. Against 36 measured valence offsets at insulators, HSE06 was 0.73 eV off on average (36% of their size), mostly too low. That missed our marks, but beat predicting no change between like cases. HSE06's isotropic hyperfine couplings were a median of 22% from 9 measured ones. That missed our marks, but beat predicting no change between like cases."], "members": [{"member": "at a depth of 1.1 Å (O160, which was bonded to two Hf)", "note": "At mid-gap HSE06 has the charge +2 when bare, and +1 with the passivant. Bare: In HSE06's charge +2 every held start rebonded, so that the defect left the site at which it was made, or spread into the glass. A level to a charge that stayed includes that rearrangement, which needn't be undone when the carrier returns. Bare: In HSE06's charge 0 a neighbouring S has moved into the vacant site and left its own, which makes another defect. So a level between such a charge and another joins two different defects. Bare: In HSE06's charge 0 the whole sheet has slid along the film, as only so small a cell allows. That is in its energy.", "HSE06": 4.27, "HISS": 4.14, "r²SCAN": 4.71}, {"member": "at a depth of 2.1 Å (O124, which was bonded to three Hf)", "note": "At mid-gap HSE06 has the charge +2 when bare, and +1 with the passivant. Bare: In charge +2 the atoms ended in different forms in HSE06 and r²SCAN, so part of their difference is one of structure.", "HSE06": 4.56, "HISS": 4.45, "r²SCAN": 5.05}, {"member": "at a depth of 3.1 Å (O166, which was bonded to three Hf)", "note": "At mid-gap HSE06 has the charge +2 when bare, and +1 with the passivant.", "HSE06": 5.87, "HISS": 5.82, "r²SCAN": 6.31}, {"member": "at a depth of 6.1 Å (O159, which was bonded to three Hf)", "note": "At mid-gap HSE06 has the charge +2 when bare, and +1 with the passivant. Bare: In HSE06's charge +2 the atoms that have moved or rebonded reach nearly or right across the cell, so that form may need its own periodic images. Bare: In charge +2 the atoms ended in different forms in HSE06 and r²SCAN, so part of their difference is one of structure. Bare: In HSE06's charge +2 the stack has rebonded well beyond the defect, and an atom over 5 Å away has moved by over 1 Å. Its energy and levels include that rearrangement.", "HSE06": 4.86, "HISS": 4.76, "r²SCAN": 5.46}], "agreement": {"margin": 0.05, "all methods": {"on_each_member's_sign": {"agree": 4, "disagree": 0}, "on_each_pair's_order": {"agree": 6, "disagree": 0}}, "HISS against HSE06": {"on_each_member's_sign": {"agree": 4, "disagree": 0}, "on_each_pair's_order": {"agree": 6, "disagree": 0}, "mean_difference": -0.0975, "mean_absolute_difference_as_percent_of_the_mean_size": 2.0, "mean_absolute_difference_in_changes_between_members_as_percent_of_their_mean_size": 4.9}, "r²SCAN against HSE06": {"on_each_member's_sign": {"agree": 4, "disagree": 0}, "on_each_pair's_order": {"agree": 6, "disagree": 0}, "mean_difference": 0.492, "mean_absolute_difference_as_percent_of_the_mean_size": 10.1, "mean_absolute_difference_in_changes_between_members_as_percent_of_their_mean_size": 10.4}}}, {"quantity": "the energy that passivation takes up, in eV, with atoms exchanged with their elements and the Fermi level at mid-gap in monolayer MoS₂", "methods_and_checks": ["Plane-wave PAW DFT, with waves that fade out about a cutoff of 510 eV and end at 561, the one k-point (¼, ¼, ¼) and 0.01 eV of Gaussian smearing. The meta-GGA r²SCAN and the screened hybrid HSE06 each relaxed all the atoms, at a fixed lattice. In this stack r²SCAN has rVV10 and HSE06 has D3(BJ), and the others have no dispersion. In the model that corrects for periodic images, the sheet has its bulk crystal's permittivities over one layer's spacing, and a further 0.6 Å of vacuum, with smoothed edges, parts it from the insulator on each side. That width was fitted to the far atoms' potentials in 58 charged states of such stacks with glasses, and in five with h-BN. The learned potential PET-MAD proposed the forms. Each defect is in its lowest held charge, and a group such as OH is whole unless a note says otherwise. A layer's band edges are calculated apart, in the same functional on a k-mesh, and lined up by the potential at its inner atoms. They are the bulk material's, and lack a thin layer's confinement, though a monolayer's are those of the lone sheet. A crystal's have r²SCAN's shift from spin–orbit coupling, which nothing else has, and a glass's lie in the tails of its bands. Against 10 measured activation energies of H₂'s reaction with dangling bonds and of the H's loss, with zero-point terms, HSE06 was 0.35 eV off on average (16% of their size). That missed our marks, but beat predicting no change between like cases. The others' mean misses were: HISS 0.36 eV (17%), r²SCAN 0.39 eV (18%). At the Si and Ge of a channel, its barriers counted from H₂ in the gas were on average 0.33 eV too low (21%), and its energies to free an H atom 0.48 eV too high (18%). Some of the measured barriers count from H₂ dissolved in the oxide, which could move that first error by 0.1 eV (6%) either way. Those are all in Si, SiGe, SiC or SiO₂, and no other material's, passivant's or step's energy was checked. r²SCAN's anharmonic X–H stretches were on average 2.6% from 12 measured ones, some of them on free surfaces. That failed our check, as it did no better between like cases than predicting no change. Against 10 measured levels of dangling bonds at Si and SiC under SiO₂, HSE06 was 0.58 eV off on average (28% of the gap). That failed our check, as it did no better between like cases than predicting no change. On Si its +1/0 levels were on average 0.31 eV too low (28%), and its 0/−1 levels 0.13 eV too high (12%). On SiC those of a C adatom over a second-layer C, which may not be the measured centre, were 2.01 eV too high (62%). Against 46 measured levels of main-group defects in bulk crystals, placed in the middle of such stacks' channels, HSE06 gave a value for 43, and was 0.13 eV off on average (7% of the gap). That missed our marks, but beat predicting no change between like cases. Against 24 measured levels of transition metals placed likewise, HSE06 was 0.18 eV off on average (13% of the gap). That passed our check. Against 9 measured levels in insulators, which are less surely assigned, HSE06 gave a value for 7, and was 0.54 eV off on average (8% of the insulator's calculated gap), mostly too low. That missed our marks, but beat predicting no change between like cases. Against 36 measured valence offsets at insulators, HSE06 was 0.73 eV off on average (36% of their size), mostly too low. That missed our marks, but beat predicting no change between like cases. HSE06's isotropic hyperfine couplings were a median of 22% from 9 measured ones. That missed our marks, but beat predicting no change between like cases."], "members": [{"member": "at a depth of 1.1 Å (O160, which was bonded to two Hf)", "note": "At mid-gap HSE06 has the charge +2 when bare, and +1 with the passivant. Bare: In HSE06's charge +2 every held start rebonded, so that the defect left the site at which it was made, or spread into the glass. A level to a charge that stayed includes that rearrangement, which needn't be undone when the carrier returns. Bare: In HSE06's charge 0 a neighbouring S has moved into the vacant site and left its own, which makes another defect. So a level between such a charge and another joins two different defects. Bare: In HSE06's charge 0 the whole sheet has slid along the film, as only so small a cell allows. That is in its energy.", "HSE06": -3.49, "HISS": -3.5, "r²SCAN": -3.85}, {"member": "at a depth of 2.1 Å (O124, which was bonded to three Hf)", "note": "At mid-gap HSE06 has the charge +2 when bare, and +1 with the passivant. Bare: In charge +2 the atoms ended in different forms in HSE06 and r²SCAN, so part of their difference is one of structure.", "HSE06": -3.78, "HISS": -3.8, "r²SCAN": -4.18}, {"member": "at a depth of 3.1 Å (O166, which was bonded to three Hf)", "note": "At mid-gap HSE06 has the charge +2 when bare, and +1 with the passivant.", "HSE06": -5.09, "HISS": -5.17, "r²SCAN": -5.45}, {"member": "at a depth of 6.1 Å (O159, which was bonded to three Hf)", "note": "At mid-gap HSE06 has the charge +2 when bare, and +1 with the passivant. Bare: In HSE06's charge +2 the atoms that have moved or rebonded reach nearly or right across the cell, so that form may need its own periodic images. Bare: In charge +2 the atoms ended in different forms in HSE06 and r²SCAN, so part of their difference is one of structure. Bare: In HSE06's charge +2 the stack has rebonded well beyond the defect, and an atom over 5 Å away has moved by over 1 Å. Its energy and levels include that rearrangement.", "HSE06": -4.09, "HISS": -4.11, "r²SCAN": -4.6}], "agreement": {"margin": 0.05, "all methods": {"on_each_member's_sign": {"agree": 4, "disagree": 0}, "on_each_pair's_order": {"agree": 6, "disagree": 0}}, "HISS against HSE06": {"on_each_member's_sign": {"agree": 4, "disagree": 0}, "on_each_pair's_order": {"agree": 6, "disagree": 0}, "mean_difference": -0.0325, "mean_absolute_difference_as_percent_of_the_mean_size": 0.8, "mean_absolute_difference_in_changes_between_members_as_percent_of_their_mean_size": 4.1}, "r²SCAN against HSE06": {"on_each_member's_sign": {"agree": 4, "disagree": 0}, "on_each_pair's_order": {"agree": 6, "disagree": 0}, "mean_difference": -0.407, "mean_absolute_difference_as_percent_of_the_mean_size": 9.9, "mean_absolute_difference_in_changes_between_members_as_percent_of_their_mean_size": 9.6}}}]}